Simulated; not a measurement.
{"material": "amorphous Si₀.₈Al₀.₂O₀.₇₆N₀.₇₆ on Si₃Ge", "family": "amorphous insulators on silicon, germanium and other cubic channels", "design": {"channel": "Si3Ge", "host": "Si", "guest": "Al", "share": 0.2, "nitrogen": 0.5}, "what": "one periodic stack of amorphous Si₀.₈Al₀.₂O₀.₇₆N₀.₇₆ and Si₃Ge(001), with two interfaces", "formula": "Al12Ge24N52O52Si112", "method": "A stack is periodic, with two abrupt interfaces on Si₃Ge(001), and has no native oxide, interlayer, hydrogen or fixed charge. The insulator has just enough extra anions to take the electrons of the faces' cut bonds. The channel is an unstrained, ordered cell of eight atoms, and not a random alloy. The insulator was melted and quenched between the faces by the learned potential PET-MAD, with every mass set to 25 u, under restraints that keep the channel whole, its back bonds free of anions, the anions apart and the film unpolarised. Then r²SCAN relaxed it for up to about eight steps at one k-point, with the channel's inner planes held, and lined up the two sides by the potentials at their atoms. The insulator's edges are medians over 5 cells of the glass alone, which PET-MAD quenched and r²SCAN relaxed. They are from PBE0 with 1/ε∞ of exact exchange, in one snapshot of PET-MAD's zero-point and 300 K vibrations. The channel's edges are HSE06's at r²SCAN's lattice, with the valence edge raised as spin–orbit coupling raises r²SCAN's. The code is our DFT code, but for the channel's lattice and spin–orbit shift and the glass's ε∞, which are VASP's.", "check_against_measurements": {"summary": "This method failed its check, against internal photoemission from one group on 12 channels and photoemission from seven groups on silicon. Between channels, a change in the insulator's conduction edge over the channel's valence edge was 0.68 eV off (root mean square), where 0.5 was allowed and predicting no change gives 0.70. A change of insulator was 0.69 eV off for electrons, against 0.64, and 0.87 for holes, against 0.92. Without silica, both were about twice as far off as predicting no change. Against internal photoemission, the conduction edges of insulators other than silica lay 0.5 eV too low on silicon, on average, and 0.5 eV too high on germanium. Barriers for holes were 0.7 eV too high on average, and Al₂O₃'s and HfO₂'s on silicon 0.9 to 2.3 eV too high. Nine of the alloy channels weren't compared, SiGe among them. The channel's gap, which the barrier for electrons subtracts, is unchecked, as are the density, the permittivity and the bonds.", "properties": {}}, "caveats": ["The potential feels no long-range field, and it sets where the ions near the interface end up, and so the interface's dipole. Melting eight pairs again in r²SCAN moved their mean barriers by up to 0.7 eV, and the standard errors leave that out.", "A stack has a gap if r²SCAN gives it over 0.3 eV at its one k-point. The others are averaged in, and the mean is unsound if they are the majority.", "By our own rule, a cell is partly crystallised if its cations' strongest Bragg peak is over half a perfect crystal's. Glassy ones have 0.15 to 0.4 of it, and some lie between.", "The hybrid's gaps of these glasses can miss those of real films by about 2 eV either way. Silica's is 9.9 eV against a measured 8.9 (Afanas'ev and Stesmans, 2000)."], "against_photoemission": "This very pair wasn't compared. In the check's Si₀.₅₇Hf₀.₄₃O₁.₂₆N₀.₄₉ on Si, the insulator's conduction edge over the channel's valence edge is 0.38 eV above one group's measured value, and the barrier for holes is 0.60 eV above one group's measured value. Nitrogen moves the valence edge, and this design may miss by another amount.", "this_stack": {"electron_barrier_ev": null, "hole_barrier_ev": null, "r2scan_gap_at_one_k_point_ev": 0.121}, "mean_of_all_stacks": {"electron_barrier_ev": null, "hole_barrier_ev": null, "percent_with_a_gap": 0.0}, "partly_crystallised": false, "strongest_bragg_peak_of_the_cations": 0.14, "mean_atom_of_the_channel_faces": {"bonds_to_insulator_anions": 2.062, "bonds_to_insulator_cations": 0.375, "bonds_along_the_face": 0.0, "share_with_under_four_bonds": 0.062}, "largest_force_left_ev_angstrom": 0.101, "quench_ps": 13.8, "structure_from_learned_potential": {"lattice_angstrom": [[10.99, 0.0, 0.0], [0.0, 10.99, 0.0], [0.0, 0.0, 32.982]], "sites_fractional": [["Si", 0.0332, 0.0284, 0.4168], ["Si", 0.2337, 0.2395, 0.4162], ["Si", 0.0168, 0.5174, 0.4253], ["Si", 0.2508, 0.7073, 0.4216], ["Si", 0.4819, 0.0334, 0.4234], ["Si", 0.7911, 0.2706, 0.413], ["Si", 0.5544, 0.5353, 0.4297], ["Si", 0.7313, 0.7659, 0.4114], ["Ge", 0.1208, 0.3835, 0.3779], ["Si", 0.3711, 0.1378, 0.3739], ["Ge", 0.1394, 0.8674, 0.3809], ["Si", 0.3907, 0.6108, 0.3791], ["Ge", 0.6315, 0.3787, 0.3808], ["Si", 0.8941, 0.131, 0.3722], ["Ge", 0.6076, 0.8999, 0.3755], ["Si", 0.8822, 0.6366, 0.3802], ["Si", 0.0083, 0.2581, 0.3318], ["Ge", 0.2529, 0.9975, 0.334], ["Si", 0.0046, 0.7545, 0.3357], ["Ge", 0.2549, 0.5006, 0.3348], ["Si", 0.5046, 0.2579, 0.3348], ["Ge", 0.7548, 0.0103, 0.3334], ["Si", 0.4946, 0.7507, 0.3351], ["Ge", 0.7562, 0.5075, 0.3361], ["Si", 0.1236, 0.1264, 0.2916], ["Si", 0.3764, 0.3736, 0.2916], ["Si", 0.1236, 0.6264, 0.2916], ["Si", 0.3764, 0.8736, 0.2916], ["Si", 0.6236, 0.1264, 0.2916], ["Si", 0.8764, 0.3736, 0.2916], ["Si", 0.6236, 0.6264, 0.2916], ["Si", 0.8764, 0.8736, 0.2916], ["Si", 0.9986, 0.0014, 0.2508], ["Si", 0.2514, 0.2486, 0.2508], ["Si", 0.9986, 0.5014, 0.2508], ["Si", 0.2514, 0.7486, 0.2508], ["Si", 0.4986, 0.0014, 0.2508], ["Si", 0.7514, 0.2486, 0.2508], ["Si", 0.4986, 0.5014, 0.2508], ["Si", 0.7514, 0.7486, 0.2508], ["Ge", 0.1236, 0.3736, 0.2092], ["Si", 0.3764, 0.1264, 0.2092], ["Ge", 0.1236, 0.8736, 0.2092], ["Si", 0.3764, 0.6264, 0.2092], ["Ge", 0.6236, 0.3736, 0.2092], ["Si", 0.8764, 0.1264, 0.2092], ["Ge", 0.6236, 0.8736, 0.2092], ["Si", 0.8764, 0.6264, 0.2092], ["Si", 0.9986, 0.2486, 0.1666], ["Ge", 0.2514, 0.0014, 0.1666], ["Si", 0.9986, 0.7486, 0.1666], ["Ge", 0.2514, 0.5014, 0.1666], ["Si", 0.4986, 0.2486, 0.1666], ["Ge", 0.7514, 0.0014, 0.1666], ["Si", 0.4986, 0.7486, 0.1666], ["Ge", 0.7514, 0.5014, 0.1666], ["Si", 0.1236, 0.1264, 0.125], ["Si", 0.3764, 0.3736, 0.125], ["Si", 0.1236, 0.6264, 0.125], ["Si", 0.3764, 0.8736, 0.125], ["Si", 0.6236, 0.1264, 0.125], ["Si", 0.8764, 0.3736, 0.125], ["Si", 0.6236, 0.6264, 0.125], ["Si", 0.8764, 0.8736, 0.125], ["Si", 0.9978, 0.0, 0.0828], ["Si", 0.2496, 0.2487, 0.0861], ["Si", 0.9932, 0.5067, 0.0857], ["Si", 0.2513, 0.7529, 0.0841], ["Si", 0.4958, 0.0049, 0.083], ["Si", 0.7487, 0.2419, 0.0799], ["Si", 0.514, 0.4878, 0.0853], ["Si", 0.7561, 0.7437, 0.0826], ["Ge", 0.1044, 0.3609, 0.0493], ["Si", 0.3775, 0.1423, 0.0414], ["Ge", 0.1175, 0.8696, 0.0389], ["Si", 0.3835, 0.6157, 0.0519], ["Ge", 0.6284, 0.3704, 0.0334], ["Si", 0.8706, 0.1092, 0.0376], ["Ge", 0.6102, 0.8606, 0.0446], ["Si", 0.9015, 0.6384, 0.039], ["Si", 0.9895, 0.252, 0.9998], ["Ge", 0.2164, 0.0468, 0.0035], ["Si", 0.0672, 0.7294, 0.9831], ["Ge", 0.2443, 0.4919, 0.0164], ["Si", 0.4507, 0.2885, 0.9932], ["Ge", 0.746, 0.9447, 0.9947], ["Si", 0.5043, 0.7136, 0.0039], ["Ge", 0.8001, 0.4879, 0.9973], ["Si", 0.0186, 0.2785, 0.5905], ["Si", 0.3451, 0.1049, 0.824], ["Si", 0.6406, 0.5417, 0.522], ["Al", 0.9482, 0.7395, 0.8386], ["O", 0.0134, 0.702, 0.6723], ["O", 0.6246, 0.8492, 0.7561], ["Al", 0.6551, 0.9971, 0.6636], ["N", 0.9522, 0.5678, 0.8288], ["O", 0.9783, 0.9868, 0.4602], ["O", 0.0144, 0.4908, 0.4759], ["O", 0.3816, 0.5653, 0.5999], ["N", 0.7479, 0.2766, 0.8254], ["Si", 0.8891, 0.4118, 0.4833], ["Al", 0.508, 0.7218, 0.4704], ["O", 0.8571, 0.7994, 0.5128], ["O", 0.1438, 0.8911, 0.7885], ["Si", 0.8314, 0.653, 0.5326], ["O", 0.5419, 0.02, 0.5548], ["N", 0.8598, 0.2181, 0.7564], ["N", 0.3667, 0.128, 0.8773], ["Si", 0.1454, 0.6659, 0.655], ["O", 0.2532, 0.6665, 0.5423], ["N", 0.2571, 0.124, 0.6762], ["N", 0.4231, 0.5425, 0.8395], ["Si", 0.5678, 0.6163, 0.848], ["Al", 0.993, 0.884, 0.4979], ["Si", 0.2721, 0.6891, 0.9533], ["Si", 0.3167, 0.6457, 0.7324], ["N", 0.8783, 0.8615, 0.8733], ["Si", 0.2907, 0.8454, 0.7914], ["Al", 0.4956, 0.869, 0.7272], ["N", 0.6252, 0.2221, 0.5896], ["N", 0.7906, 0.5462, 0.9425], ["Si", 0.6429, 0.7065, 0.666], ["N", 0.3565, 0.7885, 0.7481], ["N", 0.5186, 0.3945, 0.6445], ["Al", 0.8589, 0.2493, 0.6635], ["N", 0.1044, 0.1978, 0.8952], ["Si", 0.4924, 0.954, 0.515], ["O", 0.3321, 0.3871, 0.7788], ["N", 0.8205, 0.7341, 0.7981], ["Si", 0.53, 0.2435, 0.6289], ["O", 0.1301, 0.6247, 0.4303], ["N", 0.4347, 0.2829, 0.5294], ["O", 0.3772, 0.2186, 0.609], ["Si", 0.0776, 0.1804, 0.8478], ["Si", 0.2679, 0.783, 0.5107], ["N", 0.6106, 0.6819, 0.4259], ["O", 0.1358, 0.1306, 0.4284], ["N", 0.586, 0.6669, 0.899], ["O", 0.1763, 0.803, 0.9543], ["N", 0.7191, 0.8441, 0.9454], ["Si", 0.1086, 0.0831, 0.6905], ["Si", 0.3711, 0.0044, 0.9081], ["N", 0.738, 0.0767, 0.8847], ["N", 0.6816, 0.5243, 0.8283], ["O", 0.456, 0.2222, 0.9489], ["Si", 0.8903, 0.6215, 0.6685], ["Si", 0.9922, 0.8465, 0.9085], ["O", 0.2618, 0.0389, 0.9438], ["O", 0.9457, 0.6439, 0.5633], ["Si", 0.825, 0.9885, 0.8515], ["O", 0.2616, 0.1406, 0.5232], ["N", 0.3656, 0.8861, 0.5305], ["N", 0.0837, 0.7741, 0.8739], ["N", 0.5386, 0.5526, 0.4832], ["O", 0.6538, 0.5667, 0.6992], ["N", 0.5827, 0.844, 0.6773], ["Si", 0.0407, 0.4609, 0.8503], ["Si", 0.8806, 0.2255, 0.8045], ["N", 0.4589, 0.0637, 0.4744], ["Si", 0.6918, 0.6743, 0.9383], ["O", 0.788, 0.7233, 0.6575], ["N", 0.173, 0.6042, 0.9824], ["N", 0.2911, 0.639, 0.9039], ["O", 0.6259, 0.6477, 0.984], ["Si", 0.4176, 0.13, 0.698], ["O", 0.7353, 0.9528, 0.8147], ["O", 0.5719, 0.3747, 0.7648], ["Si", 0.7756, 0.179, 0.4955], ["N", 0.5326, 0.1259, 0.6625], ["N", 0.0467, 0.045, 0.7376], ["Si", 0.3204, 0.5058, 0.8779], ["Al", 0.8954, 0.0353, 0.6359], ["O", 0.7981, 0.3156, 0.9037], ["Si", 0.8777, 0.4211, 0.9256], ["N", 0.1834, 0.1244, 0.8143], ["Si", 0.7109, 0.2332, 0.8751], ["N", 0.0561, 0.9785, 0.6531], ["O", 0.9099, 0.5261, 0.6307], ["N", 0.4496, 0.185, 0.8018], ["O", 0.5827, 0.6312, 0.6287], ["Al", 0.6824, 0.0677, 0.5709], ["O", 0.747, 0.1672, 0.4474], ["O", 0.4257, 0.5568, 0.719], ["N", 0.8632, 0.391, 0.433], ["O", 0.3232, 0.867, 0.892], ["O", 0.7476, 0.9927, 0.6149], ["Si", 0.7375, 0.898, 0.4922], ["O", 0.6838, 0.0676, 0.9647], ["O", 0.0044, 0.3112, 0.829], ["Si", 0.5208, 0.5119, 0.608], ["Si", 0.5766, 0.3071, 0.5488], ["N", 0.5854, 0.4592, 0.5632], ["N", 0.9526, 0.0856, 0.825], ["O", 0.1675, 0.241, 0.5967], ["O", 0.7851, 0.368, 0.6868], ["Si", 0.1668, 0.9129, 0.6249], ["N", 0.5128, 0.9526, 0.9168], ["N", 0.1378, 0.8707, 0.5191], ["N", 0.219, 0.773, 0.6243], ["O", 0.6883, 0.671, 0.5453], ["Si", 0.3782, 0.1988, 0.4892], ["O", 0.8919, 0.2707, 0.5036], ["Si", 0.0023, 0.5323, 0.5914], ["O", 0.7818, 0.8652, 0.4461], ["Si", 0.8162, 0.5812, 0.8034], ["N", 0.9141, 0.3672, 0.9743], ["Si", 0.2325, 0.7559, 0.873], ["O", 0.354, 0.399, 0.9886], ["N", 0.1018, 0.1571, 0.9798], ["O", 0.5718, 0.2746, 0.883], ["N", 0.4102, 0.7456, 0.9655], ["O", 0.5819, 0.749, 0.8249], ["N", 0.3228, 0.2838, 0.4533], ["N", 0.0102, 0.403, 0.566], ["N", 0.7936, 0.4746, 0.7646], ["O", 0.9601, 0.7601, 0.9494], ["N", 0.771, 0.0356, 0.5183], ["Si", 0.4359, 0.2541, 0.9002], ["Si", 0.6623, 0.9863, 0.9233], ["Si", 0.2598, 0.6426, 0.59], ["O", 0.2829, 0.7445, 0.8275], ["Si", 0.2578, 0.1407, 0.6248], ["O", 0.0303, 0.9799, 0.9258], ["O", 0.2268, 0.6368, 0.6933], ["O", 0.3607, 0.3817, 0.9009], ["Si", 0.442, 0.2937, 0.7699], ["Al", 0.4749, 0.7871, 0.9149], ["N", 0.591, 0.853, 0.4943], ["Si", 0.3003, 0.5052, 0.8053], ["Si", 0.088, 0.0279, 0.7878], ["Si", 0.6892, 0.8193, 0.7978], ["O", 0.4308, 0.016, 0.7262], ["O", 0.2411, 0.5911, 0.7707], ["Si", 0.7907, 0.4944, 0.7131], ["O", 0.9975, 0.4496, 0.8978], ["O", 0.0105, 0.2033, 0.6885], ["N", 0.1974, 0.4773, 0.8451], ["N", 0.14, 0.5687, 0.6136], ["Si", 0.9115, 0.1228, 0.7241], ["N", 0.9184, 0.192, 0.6134], ["O", 0.3601, 0.9599, 0.8122], ["N", 0.796, 0.5173, 0.5084], ["O", 0.666, 0.267, 0.5123], ["Al", 0.3058, 0.2531, 0.5601], ["Si", 0.6874, 0.3993, 0.7963], ["N", 0.2364, 0.0152, 0.5966], ["Al", 0.2406, 0.9878, 0.5408], ["O", 0.4268, 0.2658, 0.7197], ["Si", 0.1153, 0.0997, 0.9314], ["Al", 0.5243, 0.4567, 0.6975], ["N", 0.3321, 0.7421, 0.4651], ["N", 0.8143, 0.0824, 0.6841]]}, "structure_after_r2scan": {"lattice_angstrom": [[10.99, 0.0, 0.0], [0.0, 10.99, 0.0], [0.0, 0.0, 32.982]], "sites_fractional": [["Si", 0.0316, 0.0284, 0.4163], ["Si", 0.2324, 0.2382, 0.4154], ["Si", 0.0087, 0.5121, 0.4252], ["Si", 0.2452, 0.7036, 0.4215], ["Si", 0.4814, 0.0357, 0.4226], ["Si", 0.7926, 0.273, 0.4127], ["Si", 0.5518, 0.5344, 0.4295], ["Si", 0.7276, 0.7666, 0.4108], ["Ge", 0.1196, 0.3836, 0.3778], ["Si", 0.3699, 0.138, 0.3727], ["Ge", 0.1368, 0.8663, 0.3805], ["Si", 0.3887, 0.6104, 0.3787], ["Ge", 0.6283, 0.3779, 0.3808], ["Si", 0.8919, 0.1297, 0.3721], ["Ge", 0.6045, 0.9004, 0.3742], ["Si", 0.8796, 0.6369, 0.3799], ["Si", 0.0072, 0.2571, 0.3321], ["Ge", 0.2521, 0.9961, 0.3341], ["Si", 0.0031, 0.7527, 0.3355], ["Ge", 0.2542, 0.5007, 0.3346], ["Si", 0.5043, 0.257, 0.3345], ["Ge", 0.7542, 0.0099, 0.3332], ["Si", 0.4926, 0.7495, 0.335], ["Ge", 0.7549, 0.5077, 0.3364], ["Si", 0.1236, 0.1264, 0.2916], ["Si", 0.3764, 0.3736, 0.2916], ["Si", 0.1236, 0.6264, 0.2916], ["Si", 0.3764, 0.8736, 0.2916], ["Si", 0.6236, 0.1264, 0.2916], ["Si", 0.8764, 0.3736, 0.2916], ["Si", 0.6236, 0.6264, 0.2916], ["Si", 0.8764, 0.8736, 0.2916], ["Si", 0.9986, 0.0014, 0.2508], ["Si", 0.2514, 0.2486, 0.2508], ["Si", 0.9986, 0.5014, 0.2508], ["Si", 0.2514, 0.7486, 0.2508], ["Si", 0.4986, 0.0014, 0.2508], ["Si", 0.7514, 0.2486, 0.2508], ["Si", 0.4986, 0.5014, 0.2508], ["Si", 0.7514, 0.7486, 0.2508], ["Ge", 0.1236, 0.3736, 0.2092], ["Si", 0.3764, 0.1264, 0.2092], ["Ge", 0.1236, 0.8736, 0.2092], ["Si", 0.3764, 0.6264, 0.2092], ["Ge", 0.6236, 0.3736, 0.2092], ["Si", 0.8764, 0.1264, 0.2092], ["Ge", 0.6236, 0.8736, 0.2092], ["Si", 0.8764, 0.6264, 0.2092], ["Si", 0.9986, 0.2486, 0.1666], ["Ge", 0.2514, 0.0014, 0.1666], ["Si", 0.9986, 0.7486, 0.1666], ["Ge", 0.2514, 0.5014, 0.1666], ["Si", 0.4986, 0.2486, 0.1666], ["Ge", 0.7514, 0.0014, 0.1666], ["Si", 0.4986, 0.7486, 0.1666], ["Ge", 0.7514, 0.5014, 0.1666], ["Si", 0.1236, 0.1264, 0.125], ["Si", 0.3764, 0.3736, 0.125], ["Si", 0.1236, 0.6264, 0.125], ["Si", 0.3764, 0.8736, 0.125], ["Si", 0.6236, 0.1264, 0.125], ["Si", 0.8764, 0.3736, 0.125], ["Si", 0.6236, 0.6264, 0.125], ["Si", 0.8764, 0.8736, 0.125], ["Si", 0.9988, 0.9985, 0.0825], ["Si", 0.2496, 0.2481, 0.0859], ["Si", 0.9945, 0.5052, 0.0855], ["Si", 0.2509, 0.7531, 0.0841], ["Si", 0.4966, 0.0038, 0.0827], ["Si", 0.7471, 0.2408, 0.0795], ["Si", 0.5135, 0.4875, 0.0849], ["Si", 0.7559, 0.7433, 0.082], ["Ge", 0.1035, 0.3586, 0.0484], ["Si", 0.3763, 0.1398, 0.0408], ["Ge", 0.1188, 0.8685, 0.0377], ["Si", 0.3799, 0.6135, 0.0518], ["Ge", 0.6258, 0.3679, 0.032], ["Si", 0.8697, 0.1078, 0.0376], ["Ge", 0.6059, 0.8561, 0.0438], ["Si", 0.9, 0.6342, 0.0376], ["Si", 0.9872, 0.2488, 0.9995], ["Ge", 0.2138, 0.0469, 0.0034], ["Si", 0.0634, 0.7258, 0.9832], ["Ge", 0.2429, 0.4892, 0.0159], ["Si", 0.4469, 0.2856, 0.9932], ["Ge", 0.7415, 0.943, 0.9942], ["Si", 0.4992, 0.7091, 0.0033], ["Ge", 0.7971, 0.4832, 0.9972], ["Si", 0.0115, 0.277, 0.59], ["Si", 0.3426, 0.101, 0.8232], ["Si", 0.6352, 0.5397, 0.5223], ["Al", 0.9417, 0.7343, 0.8391], ["O", 0.0099, 0.7007, 0.6715], ["O", 0.6205, 0.8453, 0.7558], ["Al", 0.65, 0.994, 0.664], ["N", 0.9466, 0.5625, 0.8284], ["O", 0.9768, 0.9834, 0.4593], ["O", 0.0124, 0.4928, 0.4765], ["O", 0.3784, 0.5617, 0.6007], ["N", 0.7414, 0.2713, 0.8238], ["Si", 0.8882, 0.412, 0.4842], ["Al", 0.504, 0.7196, 0.4702], ["O", 0.8524, 0.7975, 0.5121], ["O", 0.1407, 0.8879, 0.7867], ["Si", 0.8264, 0.6515, 0.5323], ["O", 0.537, 0.0197, 0.5538], ["N", 0.8584, 0.2183, 0.7553], ["N", 0.3628, 0.1243, 0.8762], ["Si", 0.1419, 0.6631, 0.6548], ["O", 0.2541, 0.666, 0.5428], ["N", 0.251, 0.1185, 0.675], ["N", 0.4169, 0.5377, 0.8387], ["Si", 0.5617, 0.611, 0.8475], ["Al", 0.9897, 0.8796, 0.4967], ["Si", 0.2677, 0.686, 0.9526], ["Si", 0.3125, 0.6407, 0.7321], ["N", 0.8737, 0.8576, 0.8732], ["Si", 0.2865, 0.8416, 0.7908], ["Al", 0.491, 0.8645, 0.7274], ["N", 0.6194, 0.2199, 0.5898], ["N", 0.7861, 0.5419, 0.9421], ["Si", 0.6386, 0.7039, 0.6664], ["N", 0.3516, 0.7834, 0.7474], ["N", 0.5163, 0.3916, 0.6457], ["Al", 0.8535, 0.2456, 0.6627], ["N", 0.0998, 0.1927, 0.894], ["Si", 0.4883, 0.9534, 0.5142], ["O", 0.329, 0.3834, 0.7775], ["N", 0.814, 0.7283, 0.7984], ["Si", 0.5259, 0.2414, 0.6295], ["O", 0.1235, 0.6218, 0.4284], ["N", 0.4315, 0.2823, 0.5291], ["O", 0.3713, 0.2189, 0.6086], ["Si", 0.0731, 0.1752, 0.8467], ["Si", 0.264, 0.7814, 0.5106], ["N", 0.6112, 0.6782, 0.4258], ["O", 0.1321, 0.132, 0.4273], ["N", 0.5818, 0.6625, 0.8982], ["O", 0.1712, 0.7991, 0.953], ["N", 0.7132, 0.8402, 0.9447], ["Si", 0.1021, 0.0788, 0.6897], ["Si", 0.3668, 0.0005, 0.9072], ["N", 0.7341, 0.0739, 0.8839], ["N", 0.6731, 0.5184, 0.8261], ["O", 0.4543, 0.2193, 0.9485], ["Si", 0.8861, 0.6208, 0.6678], ["Si", 0.9896, 0.8422, 0.9084], ["O", 0.2583, 0.0355, 0.9428], ["O", 0.9413, 0.6434, 0.5627], ["Si", 0.8199, 0.9836, 0.8515], ["O", 0.2581, 0.1406, 0.5224], ["N", 0.3605, 0.8872, 0.5287], ["N", 0.079, 0.7709, 0.8726], ["N", 0.5349, 0.5503, 0.4829], ["O", 0.651, 0.5647, 0.6991], ["N", 0.5773, 0.8413, 0.6772], ["Si", 0.0351, 0.4556, 0.8499], ["Si", 0.8755, 0.2209, 0.8038], ["N", 0.4576, 0.0644, 0.4736], ["Si", 0.6879, 0.6705, 0.9379], ["O", 0.7836, 0.7224, 0.6574], ["N", 0.1704, 0.6011, 0.9821], ["N", 0.2854, 0.6342, 0.903], ["O", 0.6207, 0.6445, 0.9832], ["Si", 0.4107, 0.1241, 0.6973], ["O", 0.7303, 0.9474, 0.8145], ["O", 0.5677, 0.3705, 0.7601], ["Si", 0.7708, 0.1796, 0.4955], ["N", 0.5263, 0.1212, 0.662], ["N", 0.0411, 0.0413, 0.7365], ["Si", 0.3147, 0.501, 0.8775], ["Al", 0.8895, 0.0314, 0.6356], ["O", 0.7933, 0.3141, 0.902], ["Si", 0.8733, 0.4171, 0.9253], ["N", 0.18, 0.1209, 0.8129], ["Si", 0.7058, 0.2299, 0.8742], ["N", 0.051, 0.9759, 0.6515], ["O", 0.9056, 0.5258, 0.6301], ["N", 0.4477, 0.1795, 0.8001], ["O", 0.5807, 0.6296, 0.6285], ["Al", 0.6759, 0.0663, 0.571], ["O", 0.7433, 0.1736, 0.4472], ["O", 0.4231, 0.5549, 0.7182], ["N", 0.8702, 0.3918, 0.4326], ["O", 0.3198, 0.8626, 0.891], ["O", 0.7418, 0.9895, 0.6142], ["Si", 0.7327, 0.8978, 0.4917], ["O", 0.6791, 0.0647, 0.9638], ["O", 0.9985, 0.3063, 0.8279], ["Si", 0.518, 0.5089, 0.6094], ["Si", 0.5723, 0.3059, 0.5493], ["N", 0.5812, 0.4577, 0.5637], ["N", 0.9484, 0.0815, 0.8236], ["O", 0.1617, 0.2392, 0.5955], ["O", 0.7822, 0.3664, 0.6855], ["Si", 0.1652, 0.9106, 0.6247], ["N", 0.5089, 0.9502, 0.9155], ["N", 0.1328, 0.8678, 0.519], ["N", 0.2184, 0.7708, 0.6247], ["O", 0.6837, 0.6696, 0.5449], ["Si", 0.3754, 0.1995, 0.4888], ["O", 0.889, 0.2697, 0.5029], ["Si", 0.998, 0.5309, 0.5909], ["O", 0.7775, 0.8654, 0.4456], ["Si", 0.8108, 0.5758, 0.8033], ["N", 0.9096, 0.3621, 0.9734], ["Si", 0.2281, 0.7518, 0.8724], ["O", 0.352, 0.397, 0.9873], ["N", 0.0988, 0.154, 0.9788], ["O", 0.5665, 0.2706, 0.8816], ["N", 0.4064, 0.7415, 0.9644], ["O", 0.5753, 0.7426, 0.8237], ["N", 0.3196, 0.2835, 0.4528], ["N", 0.0031, 0.4016, 0.5655], ["N", 0.7903, 0.4704, 0.7635], ["O", 0.9568, 0.7558, 0.9488], ["N", 0.7656, 0.0356, 0.5174], ["Si", 0.4318, 0.2498, 0.9], ["Si", 0.6583, 0.9827, 0.9228], ["Si", 0.2583, 0.6402, 0.5905], ["O", 0.2779, 0.7406, 0.8266], ["Si", 0.2521, 0.1393, 0.624], ["O", 0.0262, 0.9763, 0.9254], ["O", 0.2225, 0.6306, 0.6927], ["O", 0.3568, 0.3775, 0.9001], ["Si", 0.4362, 0.2881, 0.7684], ["Al", 0.4731, 0.7849, 0.9146], ["N", 0.5867, 0.8514, 0.4937], ["Si", 0.2956, 0.5001, 0.8049], ["Si", 0.0842, 0.0241, 0.7869], ["Si", 0.6835, 0.8142, 0.7978], ["O", 0.4231, 0.0101, 0.7253], ["O", 0.2359, 0.5845, 0.7698], ["Si", 0.7875, 0.4917, 0.7125], ["O", 0.9936, 0.444, 0.8973], ["O", 0.0043, 0.1992, 0.6872], ["N", 0.1921, 0.4713, 0.8442], ["N", 0.1358, 0.5678, 0.6128], ["Si", 0.9059, 0.1194, 0.7237], ["N", 0.9125, 0.1882, 0.6123], ["O", 0.3571, 0.9565, 0.8107], ["N", 0.7913, 0.516, 0.508], ["O", 0.6629, 0.268, 0.5127], ["Al", 0.3015, 0.2533, 0.5595], ["Si", 0.6823, 0.3937, 0.7943], ["N", 0.2319, 0.0134, 0.5956], ["Al", 0.2355, 0.9878, 0.5399], ["O", 0.4178, 0.2606, 0.7183], ["Si", 0.1119, 0.0956, 0.9307], ["Al", 0.5224, 0.4484, 0.7007], ["N", 0.3268, 0.7383, 0.4647], ["N", 0.8079, 0.0801, 0.6833]]}, "definitions": "The barrier for holes is the channel's valence edge less the insulator's, and that for electrons is the insulator's conduction edge less the channel's. By our own rule, the glass's valence edge passes over one filled level for every 20 anions, which in oxides usually puts it 0.2 to 0.7 eV under the highest, and with nitrogen can put it further. Its conduction edge passes over up to as many empty levels that are spread over fewer than ten atoms.", "notes_on_the_results": {"why_null": "Most of this design's stacks have no gap, so charge can cross their interfaces and pin the line-up. The mean barriers are left null, as are those of each stack with no gap."}, "run_times": ["r²SCAN and HSE06 on the channel's crystal in our DFT code (8 atoms): 120 s on 16 vCPUs (Intel Xeon).", "melt, quench and vibrations of the glass with PET-MAD, 6 runs (126 atoms): 1,090 to 1,171 s each on 4 vCPUs (Intel Xeon).", "r²SCAN relaxation of the glass in our DFT code, 5 runs (126 atoms): 115 to 308 s each on 16 vCPUs (AMD EPYC, Intel Xeon).", "levels of the glass in our DFT code, once with HSE06 and twice with dielectric-dependent PBE0, 5 runs (126 atoms): 149 to 231 s each on 16 vCPUs (AMD EPYC).", "r²SCAN relaxation of the glass in our DFT code, with no result: 765 s on 16 vCPUs (Intel Xeon).", "melt and quench of the insulator on the channel with PET-MAD, 10 runs (252 atoms): 1,099 to 1,524 s each on 16 vCPUs (AMD EPYC).", "r²SCAN relaxation of the stack in our DFT code, 10 runs (252 atoms): 132 to 512 s each on 16 vCPUs (AMD EPYC, Intel Xeon)."]}